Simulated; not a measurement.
{"formula": "CsFeP4O12", "space_group": "P2_1", "property": "magnetic ground state among collinear orders", "method": {"name": "r²SCAN+U (U = 2.5 eV on Fe)", "program": "dft", "known_error": "On oxides and halides with a U in our tests, it told rightly whether a magnet has a net moment or is an antiferromagnet in 158 of 184, missed measured ordered moments by 0.3 μB on average, and gave an order to 10 of 11 that really have none. Its competing phases and elements may have used any of our builds. Put on one zero, their energies agreed within 0.13 meV per atom in nine of ten, but about one magnetic run in fifty ended in another state."}, "notes": ["The moments are spins alone, and a site's is that within a sphere whose radius is about 0.4 of its atom's shortest bond.", "A label such as O1 counts that element's sites, in the structure's order.", "In our tests on oxides, the gap in r²SCAN with a U missed measured ones by 0.5 eV on average, and was about as often too wide as too narrow."], "caution": "Some of these results are doubtful; see the notes after them.", "structure": {"cell": {"a": 5.204, "b": 13.498, "c": 7.534, "beta": 100.91}, "sites": [["Cs", "2a", 0.1005, -0.0027, 0.3335], ["Fe", "2a", 0.0038, 0.7302, 0.0153], ["P", "2a", 0.2887, 0.3153, 0.3587], ["P", "2a", 0.3728, 0.6759, 0.4043], ["P", "2a", 0.4755, 0.093, 0.9246], ["P", "2a", 0.481, 0.8672, 0.9441], ["O", "2a", 0.1374, 0.7168, 0.2786], ["O", "2a", 0.136, 0.2338, 0.2485], ["O", "2a", 0.1602, 0.4078, 0.3936], ["O", "2a", 0.2113, 0.1048, 0.9719], ["O", "2a", 0.2209, 0.856, 0.9983], ["O", "2a", 0.2912, 0.3155, 0.9404], ["O", "2a", 0.3032, 0.6509, 0.9683], ["O", "2a", 0.3474, 0.6179, 0.5642], ["O", "2a", 0.4375, 0.2701, 0.5453], ["O", "2a", 0.4367, 0.4809, 0.0455], ["O", "2a", 0.4557, 0.1114, 0.7149], ["O", "2a", 0.4606, 0.8393, 0.7385]], "relaxed_in": "r²SCAN+U (U = 2.5 eV on Fe)", "starting_structure": "a guess, made by putting other elements into another crystal's structure, and relaxing or resizing it with learned potentials"}, "values": {"magnetic_order": "antiferromagnetic", "kind_of_order_is_decided_in_this_method": true, "net_moment_μB_per_formula_unit": 0.0, "site_moments_μB": {"Fe": [4.08, -4.08], "O1": [0.07, -0.07], "O2": [0.08, -0.08], "O4": [0.05, -0.05], "O5": [0.05, -0.05], "O6": [0.06, -0.06], "O7": [0.07, -0.07]}, "list_of_orders": [{"order": "the ground state's order (spins opposed in all of the Fe–Fe pairs at 5.20 Å, none at 6.75 Å and none at 7.53 Å)", "energy_meV_per_magnetic_atom": -2.8}, {"order": "spins opposed in all of the Fe–Fe pairs at 5.20 Å, half at 6.75 Å and none at 7.53 Å", "energy_meV_per_magnetic_atom": -2.7}, {"order": "spins opposed in all of the Fe–Fe pairs at 5.20 Å, none at 6.75 Å and all at 7.53 Å", "energy_meV_per_magnetic_atom": -2.6}, {"order": "spins opposed in all of the Fe–Fe pairs at 5.20 Å, all at 6.75 Å and none at 7.53 Å", "energy_meV_per_magnetic_atom": -2.6}, {"order": "parallel spins", "energy_meV_per_magnetic_atom": 0}]}, "ground_state": {"method": "r²SCAN+U", "program": "dft", "energy_above_hull_meV_per_atom": 0}, "notes_on_the_results": {"notes": ["By their coarse meshes of k-points, the list's energies can be several meV off.", "Spins are opposed in all of the Fe–Fe pairs at 5.20 Å and in none at 6.75 Å. The spins form alternating (100) layers, 5.1 Å apart.", "This is the lowest state found from 13 collinear starts. The list's distances and energies, per Fe, are from rougher runs with fewer k-points, on the structure relaxed from parallel spins. With the full k-points, and relaxed only where that promised a gain, this state lies 2.8 meV per Fe below parallel spins. Relaxing this order promised next to no gain, so its structure is the one to which the parallel start relaxed. The list leaves out further states, from −2.5 up."]}}